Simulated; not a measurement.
{"formula": "La2Zn3Sn3", "space_group": "Pmmm", "property": "optical response and colour of a metal", "method": {"name": "r²SCAN", "program": "dft", "known_error": "In our tests on 21 metals, its reflectance near 633 nm missed the measured one by 4 percentage points in the median, but by 19 to 28 in copper, TiN and AuAl₂, and in an earlier test by 38 in VN."}, "notes": ["The spectrum is that of independent particles, without local fields or spin–orbit coupling. The free electrons' damping isn't calculated, but taken as 0.1 eV. The transitions between bands are smeared by 0.1 eV, and their lifetimes, which would smooth peaks and dips, are left out.", "A reflectance is a flat surface's at normal incidence, and the colour is that of its mirror reflection in daylight. They and ε are means over polarisations. The film is free-standing and has that mean ε, and the sunlight is AM1.5G. The sphere is far smaller than the wavelength, and a value for a range is a mean over photon energy.", "r²SCAN misplaces the f levels of La, so the transitions from or to them are unreliable.", "The lowest plasmon is taken as the first energy at which ε₁ rises through zero with an ε₂ under 2, or under 5 if that zero is sharp. The strongest peak of energy loss can lie far higher. Over 8 eV ε₁ often grazes zero, so the plasmon can be many eV wide, and another zero could have counted. Its energy hasn't been tested against measurement."], "caution": "The crystal's structure or ground state is in some doubt; see the notes after the results.", "structure": {"cell": {"a": 4.558, "b": 4.608, "c": 9.369}, "sites": [["La", "2q", 0, 0, 0.2501], ["Zn", "1e", 0, 0.5, 0], ["Zn", "2t", 0.5, 0.5, 0.2042], ["Sn", "1b", 0.5, 0, 0], ["Sn", "1d", 0.5, 0, 0.5], ["Sn", "1g", 0, 0.5, 0.5]], "relaxed_in": "r²SCAN", "starting_structure": "a guess, made by putting other elements into a known structure and scaling its cell"}, "values": {"unscreened_plasma_energy_of_free_electrons_eV": 4.93, "least_unscreened_plasma_energy_over_polarisations_eV": 4.44, "polarisation_of_plasmon_and_onset": "along b", "lowest_plasmon_eV": 13.1, "interband_onset_eV": null, "reflectance_percent": {"450 nm": 66, "550 nm": 69, "633 nm": 69, "650 nm": 69}, "permittivity_at_633_nm": {"ε1": -13, "ε2": 22}, "interband_ε2": {"0.5 eV": 90, "0.75 eV": 50, "1 eV": 34, "1.25 eV": 35, "1.5 eV": 32, "2 eV": 21, "3 eV": 8.0, "5 eV": 8.0}, "plasmonic_quality_−ε1/ε2_at_633_nm": 0.62, "colour_CIELAB": {"L*": 86, "a*": -1, "b*": 3, "C*": 3}, "sunlight_absorbed_by_an_opaque_piece_percent": 30, "daylight_through_a_10_nm_film_percent": 22, "width_of_hyperbolic_range_eV": 0.0, "absorption_of_a_small_sphere_in_water_um2_per_um3": {"400 to 700 nm": 17, "700 to 1350 nm": 3.9}, "mean_interband_ε2_from_800_to_2500_nm": 43}, "ground_state": {"method": "r²SCAN", "program": "dft", "energy_above_hull_meV_per_atom": 183, "magnetic_order": "none"}, "notes_on_the_results": {"notes": ["The free electrons' plasma energy is 4.93 eV (5.0 along a, 5.4 along b and 4.4 along c). The plasmon is given for light polarised along b, where the crystal conducts best. With the transitions between bands, the lowest plasmon lies at 13.10 eV, where that polarisation's ε₁ rises through zero and ε₂, with the free electrons' part, is 0.40.", "Up to 8 eV, the mean ε₂ of the transitions between bands has a local peak of 8.0 at 5.0 eV. For light polarised along b, the ε₂ of the transitions between bands is already over 1 at 0.3 eV, the lowest energy that is looked at, so no onset is given. A clear window, in which it stays under 1 just above the plasmon, is looked for only where the plasmon lies under 5 eV.", "At 633 nm, depending on the polarisation, it reflects 72% along a, 72% along b and 63% along c, a contrast of 9 points.", "The absorption of a small sphere of it in water has no strong, clear peak between 0.5 and 5 eV, but rises to 66 μm² per μm³ by 5 eV. The sphere's plasmon needs ε₁ near −3.5 and a small ε₂.", "The remaining notes are on the crystal's structure and ground state.", "The crystal's relaxation moved far from the starting structure."]}, "run_times": {"this_property": ["r²SCAN single point with independent-particle optics (8 atoms, 294 k-points, 147-point k-mesh for the optics, 131 bands, k·p interpolation between the k-points): 95 s on 4 vCPUs (AMD EPYC)."]}}